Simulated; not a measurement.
{"material": "amorphous As₃₈Ge₂₉Se₃₃", "family": "selector and phase-change alloys", "design": {"base": "Ge", "second": "As", "second_percent": 38, "third": "Se", "third_percent": 33, "fourth": null, "fourth_percent": 0}, "nominal_atomic_percent": {"As": 38.0, "Ge": 29.0, "Se": 33.0}, "method": "A learned potential (a NEP) cooled 6 melts of about 100 atoms (starting temperature 1200 K) at 0.7 K/ps, under 0.3 GPa, and another, PET-MAD, annealed them. r²SCAN+rVV10 then relaxed each glass's atoms and volume at 0 K. The melts were cooled under a load, which was chosen to bring six trial glasses near their measured densities. So fast a quench leaves more disorder than a real glass has, and the composition may really crystallise or unmix. VASP then calculated the cells in r²SCAN+rVV10 at one k-point, without spin. A cell counts as relaxed if no force is over 0.15 eV/Å. A learned potential proposes how the ions follow a strain or a field, and directions in which it slides are pinned. That can leave one cell's modulus a fifth too high. The moduli are Voigt's averages, an upper bound. Neighbours are counted within 0.4 Å of the sum of their covalent radii but not across four-membered rings, and their means are over the atoms. The mean bond length averages each kind of bond's median. The formation energy is from the elements' crystals and molecules, whose runs had their own cutoff and k-meshes, with no correction. The electrons' responses are plain r²SCAN's. The spectrum is of independent electrons on a finer mesh, with the empty bands raised by HSE06's shift. Tauc's line is fitted where α is 100,000 to 400,000 per cm. The index is at 1550 nm, from that spectrum alone. The index leaves out the defects' absorption, below the Tauc gap or under 0.25 eV in r²SCAN. A nearly gapless cell's index can be a fifth from the others'.", "check_against_measurements": {"summary": "Against measurements on chalcogenide films and glasses, this method's mean error, and its root-mean-square error in a change, were: density 3% low and 4% (32 cases, and 1 with no value); Young's modulus 14% low and 20% (32 cases); index 7% high and 11% (18 cases); dielectric constant κ 4% high and 24% (8 cases, and 2 with no value); Tauc gap 22% low and 29% (27 cases). Over amorphous materials of all sorts, they were 1% high and 2% for 50 bond lengths, and 1% high and 13% for 53 coordination numbers. Between like materials the Tauc gap did no better than predicting no change. There were too few cases to judge dielectric constant κ. No formation energy or thermal conductivity was compared.", "properties": {"density": {"bar": "met", "least_change_taken_as_resolved": "10%"}, "Young's modulus": {"bar": "missed, with an error in a change of 20%, against a bar of 13% and 44% for predicting no change", "least_change_taken_as_resolved": "22%"}, "refractive index": {"bar": "missed, with an error in a change of 11%, against a bar of 3.5% and 22% for predicting no change", "least_change_taken_as_resolved": "13%"}, "mean bond length": {"bar": "missed, with an error in a change of 2.7% among films, against a bar of 2% and 22% for predicting no change", "least_change_taken_as_resolved": "4%"}, "mean coordination number": {"bar": "missed, with an error in a change of 13% (15% among films), against a bar of 10% and 69% for predicting no change", "least_change_taken_as_resolved": "17%"}}, "failed": {"Tauc gap, between like materials": "an error in a change of 29%, against a bar of 9% and 24% for predicting no change"}}, "remarks": ["Tauc's line is fitted to the cells' mean r²SCAN spectrum of independent electrons, raised by that much, where α is 100,000 to 400,000 cm⁻¹."], "caution": "Some of these results are doubtful; see the notes after them.", "density_g_per_cm3": {"mean": 4.753, "standard_error": 0.014, "cells": 6}, "youngs_modulus_gpa": {"mean": 32.525, "standard_error": 1.516, "cells": 6}, "refractive_index": {"mean": 3.587, "standard_error": 0.044, "cells": 4}, "static_dielectric_constant": {"mean": 14.686, "standard_error": 0.471, "cells": 3}, "tauc_gap_ev": {"mean": 0.91, "standard_error": 0.046, "cells": 4}, "mean_coordination": {"mean": 2.97, "standard_error": 0.004, "cells": 6}, "mean_bond_length_angstrom": {"mean": 2.454, "standard_error": 0.0, "cells": 6}, "formation_energy_ev_per_atom": {"mean": -0.034, "standard_error": 0.002, "cells": 6}, "reuss_lower_bound_on_youngs_modulus_gpa": 30.958, "neighbours": {"As": {"As": {"number": 1.649, "median_distance_angstrom": 2.49}, "Ge": {"number": 1.092, "median_distance_angstrom": 2.487}, "Se": {"number": 0.307, "median_distance_angstrom": 2.421}}, "Ge": {"As": {"number": 1.431, "median_distance_angstrom": 2.487}, "Ge": {"number": 0.414, "median_distance_angstrom": 2.539}, "Se": {"number": 2.0, "median_distance_angstrom": 2.409}}, "Se": {"As": {"number": 0.354, "median_distance_angstrom": 2.421}, "Ge": {"number": 1.758, "median_distance_angstrom": 2.409}}}, "spectrum": {"note": "Near and below the gap it includes the defect states that so fast a quench leaves.", "photon_energy_ev": [0.4, 0.9, 1.4, 1.9, 2.4, 2.9, 3.4, 3.9], "epsilon_2": [0.0, 1.813, 3.575, 5.891, 8.241, 10.299, 11.367, 12.152]}, "notes_on_the_results": {"remarks": ["Cell 3 gave no response to a field. Its gap in r²SCAN is under 0.25 eV, which is too narrow for a finite field.", "Cell 4's response to a field is kept, but is doubtful. Its gap in r²SCAN is under 0.25 eV on the spectrum's finer mesh, and defect levels often inflate such a cell's ε∞, which here is 11.5.", "Where a cell's gap on that mesh is over 0.25 eV, ε∞ is 10.7, 11.2.", "HSE06's highest filled and lowest empty levels at Γ, which may be a defect's, lie 1.16, 0.92, 0.63, 0.68 eV apart in the cells. It puts the six levels on each side of the gap 0.37 eV further apart, on average, than r²SCAN does.", "The cells' own indices are 3.471, 3.626, 3.679, 3.569, and those cells' mean density is 4.753 g/cm³."]}, "run_times": ["melt and quench on a learned NEP in LAMMPS, and an anneal on PET-MAD-S 1.6, 6 runs (100 atoms): 1,548 to 1,583 s each on 4 vCPUs (AMD EPYC).", "r²SCAN+rVV10 relaxation in VASP, 6 runs (100 atoms): 282 to 764 s each on 16 vCPUs (AMD EPYC, Intel Xeon).", "r²SCAN response to a field in VASP, 3 runs (100 atoms): 1,704 to 2,268 s each on 16 vCPUs (AMD EPYC).", "r²SCAN+rVV10 force constants in VASP, 3 runs (100 atoms): 320 to 693 s each on 16 vCPUs (AMD EPYC, Intel Xeon).", "r²SCAN+rVV10 elastic constants in VASP, 6 runs (100 atoms): 573 to 959 s each on 16 vCPUs (AMD EPYC, Intel Xeon).", "HSE06 levels in VASP, 4 runs (100 atoms): 119 to 212 s each on 16 vCPUs (AMD EPYC, Intel Xeon).", "r²SCAN optical spectrum in VASP, 4 runs (100 atoms): 332 to 698 s each on 16 vCPUs (AMD EPYC, Intel Xeon).", "r²SCAN response to a field in VASP, with no result: 80 s on 16 vCPUs (AMD EPYC)."]}